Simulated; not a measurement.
{"formula": "Rb2TlPuSe4", "space_group": "P2/m", "property": "relaxed structure and formation energy", "method": {"name": "r²SCAN+rVV10", "program": "dft", "known_error": "On compounds of Pa to Cm in our tests, with or without rVV10, it missed over 50 measured formation enthalpies by 0.07 to 0.08 eV per atom and 147 volumes by 2.2% on average."}, "notes": ["A learned potential took the relaxation's first steps, and DFT finished it. No distortion of lower symmetry was looked for, except any that an order of spins or orbitals brings, so the crystal may be unstable against one.", "The values with spin–orbit coupling rest on a further run, with no atom moved and the spins started along c. All the others leave it out. With Pa to Cm we haven't tested the coupling's effect on the formation energy against measurement, and it can differ much between functionals and between programs.", "The hull is built from a list of measured and predicted phases of these elements, in the same method. Most of those were relaxed by a learned potential and then loosely by DFT, which in a few left the potential's cell as it was.", "In our tests the cohesive energies of Th to Cm missed by up to 1 eV per atom.", "Without spin–orbit coupling, which lowers free atoms of Tl, Pb, Bi and Po, the cohesive energy is too high.", "The density takes Pu's mass number as 244.", "The states at the Fermi level are averaged over about 0.1 eV.", "A label such as Rb1 counts that element's sites, in the structure's order.", "The formation energy is relative to bcc Rb, hcp Tl, distorted δ-Pu (not its usual form, antiferromagnetic in r²SCAN+rVV10, unlike the real metal) and trigonal Se.", "Our list of phases has no other structure of this formula, so none was compared.", "A partly filled 5f shell has several states in r²SCAN, and a calculation can end in one that is up to 0.1 eV per atom above the lowest, with another gap and another ranking of the magnetic orders.", "The moments on plutonium are the spins alone, without the orbital moment, which opposes the spin and is usually as large or larger. The real moments on plutonium, and their order, may be quite different, or they may vanish. With five 5f electrons plutonium's real moment is about 1 μB at most, and with six it is zero, so a larger spin here doesn't mean a larger real moment.", "Plutonium has no stable isotope, so this crystal is radioactive.", "r²SCAN+rVV10 can give a metal moments that are too large, or that the real one lacks, and can choose the wrong order."], "caution": "Some of these results are doubtful; see the notes after them.", "values": {"formation_energy_eV_per_atom": -1.249, "energy_above_hull_meV_per_atom": 69, "cohesive_energy_eV_per_atom": 3.57, "band_gap_eV": 0.0, "states_at_fermi_level_per_eV_per_atom": 0.29, "unenhanced_sommerfeld_coefficient_mJ_per_K2_per_mol_of_atoms": 0.69, "density_g_per_cm3": 6.2, "volume_Å3_per_atom": 31.32, "magnetic_order": "ferromagnetic", "kind_of_order_is_decided_in_this_method": false, "net_moment_μB_per_formula_unit": 4.66, "formation_energy_with_spin_orbit_eV_per_atom": -1.24, "band_gap_with_spin_orbit_eV": 0.0, "states_at_fermi_level_with_spin_orbit_per_eV_per_atom": 0.53, "dimensions_of_bonding": 3, "is_polar": false, "nearest_neighbours_Å": {"Pu–Se": 2.88, "Tl–Se": 2.94, "Rb–Se": 3.36}, "neighbours": {"Rb1": "6 Se (4 at 3.44 and 2 at 3.52 Å) [RbSe₆ octahedron, angles 76 to 104°]", "Rb2": "6 Se (2 at 3.36 and 4 at 3.41 Å) [RbSe₆ octahedron, angles 76 to 104°]", "Tl": "6 Se (4 at 2.94 and 2 at 3.05 Å) [TlSe₆ octahedron, angles 84 to 96°]", "Pu": "6 Se at 2.88 Å [PuSe₆ octahedron, angles 85 to 95°]", "Se1": "1 Pu at 2.88 Å, 2 Tl at 2.94 Å and 3 Rb (2 at 3.41 and 1 at 3.52 Å)", "Se2": "2 Pu at 2.88 Å, 1 Tl at 3.05 Å and 3 Rb (1 at 3.36 and 2 at 3.44 Å)"}, "lowest_mixture_of_other_formulas": [{"formula": "RbPuSe2", "space_group": "R-3m", "share_of_atoms": 0.5, "formation_energy_eV_per_atom": -1.82, "structure_is_by_analogy": true}, {"formula": "RbTlSe2", "space_group": "I4/mcm", "share_of_atoms": 0.5, "formation_energy_eV_per_atom": -0.816, "structure_is_by_analogy": true}], "energy_above_that_mixture_meV_per_atom": 69}, "structure": {"cell": {"a": 7.482, "b": 4.26, "c": 8.262, "beta": 107.92}, "sites": [["Rb", "1a", 0, 0, 0], ["Rb", "1e", 0.5, 0.5, 0], ["Tl", "1f", 0, 0.5, 0.5], ["Pu", "1g", 0.5, 0, 0.5], ["Se", "2m", 0.2415, 0, 0.6958], ["Se", "2n", 0.2804, 0.5, 0.2991]], "relaxed_in": "r²SCAN+rVV10", "before_relaxation": {"source": "a calculated one from the Alexandria database", "space_group": "P2/m", "cell": {"a": 7.701, "b": 4.325, "c": 8.295, "beta": 107.88}, "sites": [["Rb", "1a", 0, 0, 0], ["Rb", "1e", 0.5, 0.5, 0], ["Tl", "1f", 0, 0.5, 0.5], ["Pu", "1g", 0.5, 0, 0.5], ["Se", "2m", 0.2541, 0, 0.6939], ["Se", "2n", 0.2895, 0.5, 0.3037]]}}, "notes_on_the_results": {"notes": ["Through its 6 Se, Tl shares edges with 2 Tl and 4 Pu. Through its 6 Se, Pu shares edges with 4 Tl and 2 Pu. That count leaves out Rb.", "The magnetic order is undecided, since the lowest states are too close to rank with confidence.", "Its electrons could fill whole bands, but these overlap the next by at least 0.74 eV. r²SCAN puts the filled 5f levels of plutonium too high and the empty ones too low, which can close a gap, and then makes its magnetic order unreliable.", "Spin–orbit coupling's change in the states at the Fermi level is so large that it may come from a sharp peak in the density of states, and is then unreliable."]}, "run_times": {"relaxation_and_ground_state": ["The learned potential PET-OMat, first guess at the structure, which DFT may not use (8 atoms): 9 s on 4 vCPUs (Intel Xeon).", "r²SCAN+rVV10 single point (8 atoms, 36 k-points, spin-polarised): 1.8 min on 4 vCPUs (Intel Xeon).", "r²SCAN+rVV10 single point, 17 runs (spin-polarised): from 21 s (8 atoms, 200 k-points, light settings) to 3.2 min (32 atoms, 60 k-points, light settings) on 16 vCPUs, summing to 22 min.", "r²SCAN+rVV10 single point (16 atoms, 180 k-points, spin-polarised): 13 min on 32 vCPUs (Intel Xeon).", "r²SCAN+rVV10 relaxation, with its SCF unconverged (8 atoms, 144 k-points, spin-polarised, 2 steps): 4.0 min on 16 vCPUs (Intel Xeon).", "r²SCAN+rVV10 relaxation (8 atoms, 144 k-points, spin-polarised, 8 steps): 16 min on 16 vCPUs (Intel Xeon).", "r²SCAN+rVV10 single point with band energies (8 atoms, 360 k-points, bands at 270 k-points, spin-polarised): 2.5 min on 16 vCPUs (Intel Xeon).", "r²SCAN+rVV10 single point with density of states (8 atoms, 80 k-points, 640-point k-mesh for the density of states, spin-polarised): 24 s on 16 vCPUs (AMD EPYC).", "r²SCAN+rVV10+SOC single point with density of states (8 atoms, 80 k-points, 640-point k-mesh for the density of states): 7.6 min on 16 vCPUs (Intel Xeon).", "Together these used 21 vCPU-hours."]}}